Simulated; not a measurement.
{"formula": "La2Ni4CuSn3", "space_group": "P-4m2", "property": "optical response and colour of a metal", "method": {"name": "r²SCAN", "program": "dft", "known_error": "In our tests on 21 metals, its reflectance near 633 nm missed the measured one by 4 percentage points in the median, but by 19 to 28 in copper, TiN and AuAl₂, and in an earlier test by 38 in VN."}, "notes": ["The spectrum is that of independent particles, without local fields or spin–orbit coupling. The free electrons' damping isn't calculated, but taken as 0.1 eV. The transitions between bands are smeared by 0.1 eV, and their lifetimes, which would smooth peaks and dips, are left out.", "A reflectance is a flat surface's at normal incidence, and the colour is that of its mirror reflection in daylight. They and ε are means over polarisations. The film is free-standing and has that mean ε, and the sunlight is AM1.5G. The sphere is far smaller than the wavelength, and a value for a range is a mean over photon energy.", "r²SCAN misplaces the f levels of La, so the transitions from or to them are unreliable.", "The lowest plasmon is taken as the first energy at which ε₁ rises through zero with an ε₂ under 2, or under 5 if that zero is sharp. The strongest peak of energy loss can lie far higher. Over 8 eV ε₁ often grazes zero, so the plasmon can be many eV wide, and another zero could have counted. Its energy hasn't been tested against measurement."], "values": {"unscreened_plasma_energy_of_free_electrons_eV": 3.75, "least_unscreened_plasma_energy_over_polarisations_eV": 2.85, "polarisation_of_plasmon_and_onset": "across c", "lowest_plasmon_eV": 13.2, "interband_onset_eV": null, "reflectance_percent": {"450 nm": 43, "550 nm": 46, "633 nm": 53, "650 nm": 55}, "permittivity_at_633_nm": {"ε1": -3.3, "ε2": 13}, "interband_ε2": {"0.5 eV": 70, "0.75 eV": 31, "1 eV": 22, "1.25 eV": 19, "1.5 eV": 20, "2 eV": 13, "3 eV": 9.8, "5 eV": 8.2}, "plasmonic_quality_−ε1/ε2_at_633_nm": 0.26, "colour_CIELAB": {"L*": 74, "a*": 5, "b*": 5, "C*": 7}, "sunlight_absorbed_by_an_opaque_piece_percent": 44, "daylight_through_a_10_nm_film_percent": 36, "width_of_hyperbolic_range_eV": 0.0, "absorption_of_a_small_sphere_in_water_um2_per_um3": {"400 to 700 nm": 22, "700 to 1350 nm": 6.8}, "mean_interband_ε2_from_800_to_2500_nm": 27}, "structure": {"cell": {"a": 4.409, "c": 9.988}, "sites": [["La", "2g", 0, 0.5, 0.2522], ["Ni", "1a", 0, 0, 0], ["Ni", "1b", 0.5, 0.5, 0], ["Ni", "2g", 0, 0.5, 0.6207], ["Cu", "1c", 0.5, 0.5, 0.5], ["Sn", "1d", 0, 0, 0.5], ["Sn", "2g", 0, 0.5, 0.8733]], "relaxed_in": "r²SCAN", "starting_structure": "a calculated one from the Alexandria database"}, "ground_state": {"method": "r²SCAN", "program": "dft", "energy_above_hull_meV_per_atom": 48, "magnetic_order": "none"}, "notes_on_the_results": {"notes": ["The free electrons' plasma energy is 3.75 eV (4.1 across c and 2.9 along c). The plasmon is given for light polarised across c, where the crystal conducts best. That polarisation's ε₁ first rises through zero at 1.34 eV, but with an ε₂ of 18 that is too damped to count as a plasmon. The lowest zero that is sharp, or has little loss, is the plasmon at 13.20 eV.", "Up to 8 eV, the mean ε₂ of the transitions between bands has local peaks of 10 at 3.8 eV and 8.0 at 6.2 eV. For light polarised across c, the ε₂ of the transitions between bands is already over 1 at 0.3 eV, the lowest energy that is looked at, so no onset is given. A clear window, in which it stays under 1 just above the plasmon, is looked for only where the plasmon lies under 5 eV.", "Between 0.5 and 5 eV, a small sphere of it in water absorbs with its most prominent peak at 3.20 eV, where its cross-section for each volume is 34 μm² per μm³ and ε is −0.01 + 7.6i for the polarisation that absorbs most. By 5 eV that cross-section has risen further, to 59. The sphere's plasmon needs ε₁ near −3.5 and a small ε₂.", "From 2.27 eV to 3.20 eV, ε₁ is negative for one polarisation and positive for another, and that is the widest of several such stretches. But to count as hyperbolic it has to be larger in size than ε₂ in both, and no such range is 0.05 eV wide. Within that stretch it comes nearest at 2.32 eV, where ε is −1.8 + 12i across c and 1.2 + 7.1i along c."]}, "run_times": {"this_property": ["r²SCAN single point with independent-particle optics (10 atoms, 294 k-points, 147-point k-mesh for the optics, 182 bands, k·p interpolation between the k-points): 3.1 min on 4 vCPUs (Intel Xeon)."]}}